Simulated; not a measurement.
{"formula": "CsGaF4", "space_group": "P4/mmm", "property": "spin–orbit splittings at the band edges", "method": {"name": "r²SCAN with spin–orbit coupling", "program": "dft", "known_error": "In our tests on 11 semiconductors with no atom heavier than tellurium, r²SCAN's split-off energies were typically 5% under the measured ones (in Carrier and Wei, arXiv:cond-mat/0403409), while its gaps are usually too narrow, and its spin splittings have had only one test against measurement (Sakano et al., arXiv:1205.3005)."}, "notes": ["The bands, and so the gap, were made self-consistent with spin–orbit coupling, with no atom moved.", "The crystal has an inversion, which with time reversal keeps every level twofold, so no band's spins are split.", "The remaining notes are on the crystal's structure and ground state.", "The gap of a halide in r²SCAN is typically 25 to 35% too narrow, by our tests."], "structure": {"cell": {"a": 3.88, "c": 6.453}, "sites": [["Cs", "1a", 0, 0, 0], ["Ga", "1d", 0.5, 0.5, 0.5], ["F", "2e", 0, 0.5, 0.5], ["F", "2h", 0.5, 0.5, 0.217]], "relaxed_in": "r²SCAN", "starting_structure": "a calculated one, made by putting other elements into a structure from the Materials Project or the Crystallography Open Database and relaxing it with the learned potential PET-OMat"}, "values": {"r²SCAN_gap_without_the_coupling_eV": 6.43, "r²SCAN_gap_with_the_coupling_eV": 6.4, "valence_top_at": "A", "conduction_bottom_at": "Γ", "valence_spin_splitting_meV": 0, "valence_spin_splitting_coefficient_α_eV_Å": 0, "conduction_spin_splitting_meV": 0, "conduction_spin_splitting_coefficient_α_eV_Å": 0}, "ground_state": {"method": "r²SCAN", "program": "dft", "energy_above_hull_meV_per_atom": 0, "magnetic_order": "none"}, "notes_on_the_results": {"notes": ["Without the coupling, neither edge is a threefold level that lies clear of the other bands, so no split-off energy is given."]}, "run_times": {"this_property": ["r²SCAN+SOC single point with band energies (6 atoms, 100 k-points, with a search for the band edges over many further k-points): 8 s on 16 vCPUs (Intel Xeon)."]}}